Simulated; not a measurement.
{"formula": "La2B8O15", "space_group": "P2/c", "property": "lattice thermal conductivity", "of": {"temperature_K": 300}, "method": {"name": "the phonons' Boltzmann equation with three-phonon, four-phonon and isotope scattering, and wave-like tunnelling between branches, on forces from r²SCAN", "program": "The DFT code, phono3py 4.13 and FourPhonon 1.3, with our own scripts for the force constants", "known_error": "Our test against measurement left out runs that failed such a check."}, "notes": ["The crystal is taken as perfectly ordered, and any mixing of its elements on one kind of site, as in a solid solution, would usually lower the conductivity, and greatly if their masses differ widely.", "Wavevectors q are in the reciprocal axes of the conventional cell.", "The remaining notes are on the crystal's structure and ground state.", "The gap in r²SCAN is typically 20 to 30% too narrow, by our tests."], "caution": "Some of these results are doubtful; see the notes after them.", "values": {"conductivity_W_per_m_K": null}, "structure": {"cell": {"a": 9.203, "b": 4.221, "c": 12.517, "beta": 116.62}, "sites": [["La", "4g", 0.1444, 0.2339, 0.4475], ["B", "4g", 0.1072, 0.2862, 0.7043], ["B", "4g", 0.2838, 0.2305, 0.2345], ["B", "4g", 0.4048, 0.2823, 0.8733], ["B", "4g", 0.4157, 0.2081, 0.087], ["O", "2e", 0, 0.8467, 0.25], ["O", "4g", 0.0295, 0.2412, 0.5792], ["O", "4g", 0.1418, 0.3788, 0.2355], ["O", "4g", 0.2755, 0.1185, 0.7644], ["O", "4g", 0.2889, 0.2734, 0.123], ["O", "4g", 0.3407, 0.3085, 0.9607], ["O", "4g", 0.4266, 0.3777, 0.3388], ["O", "4g", 0.4454, 0.1277, 0.5916]], "relaxed_in": "r²SCAN", "starting_structure": "a calculated one from the Materials Project"}, "ground_state": {"method": "r²SCAN", "program": "dft", "energy_above_hull_meV_per_atom": 10, "magnetic_order": "none"}, "notes_on_the_results": {"notes": ["The conductivity isn't settled, since the mesh of phonons is too coarse for it.", "The solution itself came to 5.99 W/(m K), as a mean over directions. That and the figures below may be far off, and count as no values. The force constants were fitted to the forces in 70 randomly displaced supercells, with Born charges found by perturbation theory with r²SCAN.", "By direction, the solution came to 4.94 W/(m K) along a, 7.34 along b and 6.10 along c, and its principal values are 4.53, 6.10 and 7.34. The lowest lies 4° from the normal to b and c.", "The heat capacity is 2.49 MJ/(m³ K). In displacements as large as classical thermal motion's, the cubic forces are 10% of the harmonic ones. The strongest bonds set that figure, which says little of a loosely held atom. Over all the modes, most of which carry little heat, the phonons' widths are on average 1.1% of their frequencies. Four-phonon collisions make 6% of the scattering of those that carry the heat.", "Half of the heat is carried by phonons below 90 cm⁻¹, and nine tenths below 466, in a spectrum that reaches 1340. Half is carried by free paths of over 24 nm, in modes that hold 0.75% of the heat capacity. Half is carried by phonons that are faster than 3.0 km/s, and half by those that live longer than 8.3 ps. These medians follow whichever modes still carry the heat, so more scattering can raise them.", "By frequency, in steps of 100 cm⁻¹ from zero, the shares of the heat are 54, 15, 10, 8, 4, 4 and 3%, with 2% above 700. By branch, counted from the lowest at each wavevector, the first 6 carry 21, 18, 8, 3, 1 and 4%, and the other 144 together 45%.", "These are the 8 modes with the largest shares of the heat on this mesh of 81 wavevectors, each with its number of equivalent wavevectors, its frequency, speed and lifetime, and their joint share: branch 3 at q = (0, 1/9, 0), ×2, 75 cm⁻¹, 7.0 km/s, 22 ps, 6.8%; branch 2 at q = (0, 1/9, 0), ×2, 48 cm⁻¹, 5.0 km/s, 28 ps, 4.6%; branch 2 at q = (0, 0, 1/3), ×2, 54 cm⁻¹, 4.8 km/s, 22 ps, 4.2%; branch 1 at q = (0, 0, 1/3), ×2, 44 cm⁻¹, 4.0 km/s, 30 ps, 4.0%; branch 1 at q = (1/3, 1/9, −1/3), ×4, 66 cm⁻¹, 3.3 km/s, 22 ps, 3.6%; branch 1 at q = (0, 1/9, 1/3), ×4, 63 cm⁻¹, 3.5 km/s, 20 ps, 3.5%; branch 1 at q = (0, 1/9, 0), ×2, 37 cm⁻¹, 3.9 km/s, 36 ps, 3.5%; branch 2 at q = (1/3, 0, −1/3), ×2, 62 cm⁻¹, 3.9 km/s, 21 ps, 3.2%. The modes nearest Γ also stand for the longer waves that the mesh misses, so their shares, and those of the lowest frequencies, depend on the mesh.", "It would be 7% higher without four-phonon scattering, 1% higher with one isotope of each element, and 1% lower by relaxation times, which treat every collision as resisting the flow. Tunnelling between modes gives 13% of it, or 0.75 W/(m K), which is left out of the shares of the heat above. Our own correction for the longest sound waves, which phono3py's mesh samples poorly, gives 16% of the conductivity. In grains of 100 nm, whose walls scatter every phonon, it is 4.46 W/(m K), or 74% as much. That includes 0.76 W/(m K) of tunnelling, which was calculated again with the walls' scattering added to the modes' widths. Of the heat in those grains, tunnelling aside, half is carried below 149 cm⁻¹ and nine tenths below 537, and the lowest three branches carry 32%. With tunnelling, the conductivity within such a grain is 3.81 W/(m K) along a, 5.24 along b and 4.86 along c. Tunnelling isn't calculated again for the mean values without four-phonon scattering and with one isotope of each element, but is held at 0.75 W/(m K).", "By the fitted force constants, the lowest optical mode at Γ is 80 cm⁻¹, moving the atoms mostly along b, with 91% of its kinetic energy on La; and the lowest mode of the waves that double the cell, at q = (0, 0, 1/2), is 61 cm⁻¹, moving the atoms mostly along b, with 72% of its kinetic energy on La and 20% on O. A mode can be low because its atoms are heavy, so these shares needn't show which atom is held most loosely.", "A separate calculation of its harmonic spectrum, by frozen waves, found no imaginary mode at its own wavevectors."]}, "run_times": {"this_property": ["Drawing of randomly displaced supercells: 12 s on 4 vCPUs (AMD EPYC).", "r²SCAN single point, 74 runs: from 8 s (150 atoms, 2 k-points) to 53 s (250 atoms, 6 k-points) on 16 vCPUs, summing to 23 min.", "r²SCAN DFPT permittivity and Born charges with their ground state (50 atoms, 24 k-points, further k-points of its own for the field's response): 30 s on 16 vCPUs (AMD EPYC).", "phono3py and FourPhonon, phonon Boltzmann transport with three-phonon scattering and randomly sampled four-phonon processes, after a fit of force constants to given forces (50 atoms, 81 three-phonon q-points): 23 min on 16 vCPUs (AMD EPYC).", "Together these used 12 vCPU-hours."]}}